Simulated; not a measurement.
{"formula": "RbCuHfTeS2", "space_group": "Cmcm", "property": "relaxed structure and formation energy", "method": {"name": "r²SCAN+rVV10", "program": "dft"}, "notes": ["A learned potential took the relaxation's first steps, and DFT finished it. No distortion of lower symmetry was looked for, except any that an order of spins or orbitals brings, so the crystal may be unstable against one.", "The values with spin–orbit coupling rest on a further run, with no atom moved. All the others leave it out. The states at the Fermi level that it has with the coupling are averaged over about 0.1 eV.", "The hull is built from a list of measured and predicted phases of these elements, in the same method. Most of those were relaxed by a learned potential and then loosely by DFT, which in a few left the potential's cell as it was.", "In our tests the cohesive energies of 22 transition metals missed by 0.4 eV per atom on average, and a compound carries its elements' errors in proportion.", "Our list of phases has no other structure of this formula, so none was compared.", "r²SCAN+rVV10 puts Cu's and Ag's filled d levels too high, so such a compound's gap is typically 0.6 to 1.1 eV too narrow, and can close."], "caution": "Some of these results are doubtful; see the notes after them.", "values": {"formation_energy_eV_per_atom": -1.252, "energy_above_hull_meV_per_atom": 45, "cohesive_energy_eV_per_atom": 4.64, "band_gap_eV": 0.07, "gap_is_direct": true, "least_direct_gap_eV": 0.07, "density_g_per_cm3": 5.55, "volume_Å3_per_atom": 25.91, "magnetic_order": "none", "formation_energy_with_spin_orbit_eV_per_atom": -1.248, "band_gap_with_spin_orbit_eV": 0.0, "states_at_fermi_level_with_spin_orbit_per_eV_per_atom": 0.03, "dimensions_of_bonding": 3, "is_polar": false, "nearest_neighbours_Å": {"Cu–S": 2.27, "Cu–Te": 2.58, "Hf–S": 2.58, "Rb–S": 3.31}, "neighbours": {"Rb": "4 S at 3.31 Å and 2 Te at 3.58 Å", "Cu": "2 S at 2.27 Å (115° apart), 2 Te at 2.58 Å and 4 Hf at 3.23 Å [CuS₂Te₂ tetrahedron, angles 95 to 115°]", "Hf": "4 S at 2.58 Å, 2 Te at 2.91 Å and 4 Cu at 3.23 Å [HfS₄Te₂ octahedron, angles 85 to 95°]", "Te": "2 Cu at 2.58 Å (95° apart), 2 Hf at 2.91 Å and 2 Rb at 3.58 Å", "S": "1 Cu at 2.27 Å, 2 Hf at 2.58 Å and 2 Rb at 3.31 Å"}, "shortest_distances_of_other_pairs_Å": {"Rb–Cu": 3.67, "Rb–Rb": 3.81, "Cu–Cu": 3.81, "Hf–Hf": 3.81}, "lowest_mixture_of_other_formulas": [{"formula": "RbCuHfS3", "space_group": "Cmcm", "share_of_atoms": 0.667, "formation_energy_eV_per_atom": -1.493, "structure_is_from": "Alexandria"}, {"formula": "RbCuHfTe3", "space_group": "P2_1/m", "share_of_atoms": 0.333, "formation_energy_eV_per_atom": -0.906, "structure_is_from": "OQMD"}], "energy_above_that_mixture_meV_per_atom": 45}, "structure": {"cell": {"a": 3.811, "b": 15.81, "c": 10.32}, "sites": [["Rb", "4c", 0, 0.2224, 0.25], ["Cu", "4c", 0, 0.5241, 0.25], ["Hf", "4a", 0, 0, 0], ["Te", "4c", 0, 0.9142, 0.25], ["S", "8f", 0, 0.3988, 0.5643]], "relaxed_in": "r²SCAN+rVV10", "before_relaxation": {"source": "a calculated one from the Open Quantum Materials Database", "space_group": "Cmcm", "cell": {"a": 3.826, "b": 16.182, "c": 10.38}, "sites": [["Rb", "4c", 0, 0.2207, 0.25], ["Cu", "4c", 0, 0.5229, 0.25], ["Hf", "4a", 0, 0, 0], ["Te", "4c", 0, 0.914, 0.25], ["S", "8f", 0, 0.4011, 0.5643]]}}, "notes_on_the_results": {"notes": ["With a gap as narrow as this crystal's, r²SCAN+rVV10 can put the wrong valley lowest, as it does in Ge.", "Through its 2 Te and 2 S, Cu shares edges with 4 Hf, and corners with 2 Cu (Cu–Te–Cu 95°). Through its 2 Te and 4 S, Hf shares edges with 4 Cu and 2 Hf, and corners with 2 Hf (Hf–Te–Hf 125°). That count leaves out Rb.", "The formation energy is relative to bcc Rb, fcc Cu, hcp Hf, trigonal Te and orthorhombic S₈.", "No lower state came from starting with parallel spins.", "The band gap is direct, at Γ.", "With spin–orbit coupling any gap is at most 0.05 eV."], "on_the_method": {"known_error": "On compounds with a large volume per atom in our tests, it missed measured formation enthalpies by 0.06 eV per atom and volumes by 1.7% on average. Its competing phases and elements may have used any of our builds. Put on one zero, their energies agreed within 0.13 meV per atom in nine of ten, but about one magnetic run in fifty ended in another state."}}, "run_times": {"relaxation_and_ground_state": ["The learned potential PET-MAD, first guess at the structure, which DFT may not use (12 atoms): 14 s on 4 vCPUs (AMD EPYC).", "r²SCAN+rVV10 single point, 3 runs (12 atoms): from 24 s (120 k-points, light settings) to 44 s (120 k-points) on 4 vCPUs (Intel Xeon), summing to 1.8 min.", "r²SCAN+rVV10 single point, 3 runs (12 atoms): from 10 s (375 k-points) to 14 s (120 k-points, spin-polarised, light settings) on 16 vCPUs, summing to 37 s.", "r²SCAN+rVV10 relaxation (12 atoms, 120 k-points, 6 steps): 18 s on 16 vCPUs (Intel Xeon).", "r²SCAN+rVV10 single point with band energies (12 atoms, 144 k-points, bands at 160 k-points): 30 s on 16 vCPUs (Intel Xeon).", "r²SCAN+rVV10 single point with band energies (12 atoms, 144 k-points, bands at 4 k-points): 49 s on 4 vCPUs (Intel Xeon).", "r²SCAN+rVV10+SOC single point with band energies (12 atoms, 120 k-points, bands at 11 k-points): 30 s on 16 vCPUs (Intel Xeon).", "r²SCAN+rVV10+SOC single point with density of states (12 atoms, 81 k-points, 648-point k-mesh for the density of states): 7.6 min on 16 vCPUs (Intel Xeon).", "Together these used 2.7 vCPU-hours."]}}